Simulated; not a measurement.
{"formula": "Li2YUF8", "space_group": "I-4", "property": "effective masses", "method": {"name": "r²SCAN+U without spin–orbit coupling or phonons, as the bare bands' conductivity masses, averaged over each edge's carriers at 300 K", "program": "The DFT code and BoltzTraP2 26.3.1"}, "notes": ["A carrier's mass is the harmonic mean over directions.", "The distance to the next band is the least at one k-point, among the states within 0.1 eV of the edge.", "A density-of-states mass is that of one band with both spins which would hold as many carriers.", "The moments are held in their order, which a real crystal may have lost at 300 K. Another order, even of nearly the same energy, can halve or double a heavy mass.", "Values are capped at 50 mₑ. A heavier mass is only rough, and the interpolation's noise can make it far too light.", "These masses can depend strongly on the U, and with the same U two codes differed by a quarter in one of our tests. Real carriers in such a crystal may hop as small polarons, which are left out.", "In reality an actinide's 5f bands are much changed by spin–orbit coupling and by correlation, which are left out, so the figures for any edge that is made of them are only a rough guide.", "Coordinates of k are in the reciprocal axes of the conventional cell.", "The remaining notes are on the crystal's structure and ground state.", "The ground state's moments on uranium are the spins alone, without the orbital moments that spin–orbit coupling brings. The real moments on uranium, and their order, may be quite different, or they may vanish.", "In our tests on UO₂, CeO₂ and CeF₃, the gap in r²SCAN+U was about 1 to 3 eV too narrow (against the measured gaps in Chen and Kaltsoyannis, J. Phys. Chem. C 126, 11426, 2022; Lukens et al., Chemical Science, 2023; and Itoh et al., Journal of Luminescence, 2009).", "With spin–orbit coupling a gap in r²SCAN+U is usually too narrow, so it needn't be nearer the real one than the gap without.", "r²SCAN+U can choose the wrong magnetic order, or give one to a crystal that really has none."], "caution": "Some of these results are doubtful; see the notes after them.", "structure": {"cell": {"a": 5.241, "c": 11.182}, "sites": [["Li", "2a", 0, 0, 0], ["Li", "2c", 0, 0.5, 0.25], ["Y", "2b", 0, 0, 0.5], ["U", "2d", 0, 0.5, 0.75], ["F", "8g", 0.146, 0.2237, 0.336], ["F", "8g", 0.1697, 0.7238, 0.9248]], "relaxed_in": "r²SCAN+U (U = 1 eV on uranium)", "starting_structure": "a calculated one from the Alexandria database"}, "values": {"electron_mass_mₑ": 14, "electron_masses_by_direction_mₑ": {"in the ab plane": 14, "along c": 14}, "electron_density_of_states_mass_mₑ": 3.2, "effective_density_of_conduction_states_at_300_K_per_cm3": 1.4e+20, "conduction_bottom_at": "Γ", "distance_to_the_next_conduction_band_of_its_spin_eV": 0.0, "distance_to_the_conduction_bottom_of_the_other_spin_eV": 0.17, "hole_mass_mₑ": "over 50", "hole_masses_by_direction_mₑ": {"in the ab plane": "over 50", "along c": "over 50"}, "hole_density_of_states_mass_mₑ": 45, "effective_density_of_valence_states_at_300_K_per_cm3": 7.5e+21, "valence_top_at": "zone-boundary point k = (0.5, 0, 0.5)", "distance_to_the_next_valence_band_of_its_spin_eV": 0.0, "distance_to_the_valence_top_of_the_other_spin_eV": "over 3"}, "ground_state": {"method": "r²SCAN+U", "program": "dft", "energy_above_hull_meV_per_atom": 35, "magnetic_order": "ferromagnetic", "kind_of_order_is_decided_in_this_method": false}, "notes_on_the_results": {"notes": ["The valence band comes within 0.02 eV of its top at Γ too.", "Holes, whose edge lies at the zone-boundary point k = (0.5, 0, 0.5): 170 mₑ in the ab plane and 3000 along c, with a harmonic mean of 250. Their band comes within 0.02 eV of that edge at Γ, where the gap counts as direct. Their density-of-states mass, that of one band with both spins which would hold as many carriers as all their valleys do, is 44.7 mₑ. At the edge's own wavevector, the next band of its spin lies 0.03 eV lower. Among the states within 0.1 eV of the edge, that vertical distance falls to zero. The other spin's edge lies about 5.85 eV lower.", "The remaining notes are on the crystal's structure and ground state.", "The magnetic order is undecided, since the lowest states are too close to rank with confidence.", "The gap depends on the order: in r²SCAN+U and on the same k-points, another state, with opposed spins and no net moment, has a gap that is 0.08 eV wider."], "on_the_method": {"known_error": "We have no test on magnets or on bands as narrow as its electrons' and holes', whose masses depend strongly on the functional and the U, and whose real carriers often hop as small polarons."}}, "run_times": {"this_property": ["r²SCAN+U single point with band energies, 6 runs (12 atoms, 256 k-points, spin-polarised): from 17 s (bands at 74 k-points) to 60 s (bands at 320 k-points) on 16 vCPUs (Intel Xeon), summing to 3.2 min.", "r²SCAN+U single point with band energies (12 atoms, 256 k-points, bands at 1 k-point, spin-polarised): 49 s on 4 vCPUs (Intel Xeon).", "BoltzTraP2, band interpolation and Boltzmann transport (12 atoms, 8 bands, 221 irreducible k-points): 17 s on 4 vCPUs (AMD EPYC).", "Together these used 56 vCPU-minutes."]}}